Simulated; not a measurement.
{"material": "amorphous Si₃N₄", "defect": "interstitial C", "method": "These results are calculated by density functional theory, in the hybrid HSE06 unless a key names another functional. The film is modelled by 6 periodic cells, with no surface, which were chosen from 32 for a low energy, a wide gap and few dangling bonds. First learned NEP potentials quenched them from the melt at about 20 K/ps and a chosen density, with springs against gas molecules, and the learned PET-MAD-S 1.6 annealed those. r²SCAN then aged each by keeping whichever of over 100 local disturbances lowered it, and r²SCAN+rVV10 relaxed it to zero stress. Plain r²SCAN then relaxed its atoms once more. Each site is a random hollow of a cell. The film only relaxes about the defect, and isn't melted or annealed with it, so an impurity that was there during growth may be bonded otherwise. The search can move the defect by a bond or more, and to another place at each charge. Our plane-wave PAW DFT code relaxed each charge at fixed volume and spin, first in r²SCAN (500 eV) from distorted starts and from the neighbouring charges' structures, and then in HSE06 (450 eV) from the best of those, and at some sites also from the bond that two holes make in the cell with nothing added, at Γ. Spin–orbit coupling and zero-point motion are left out. Charged cells have Kumagai and Oba's correction, and vertical levels that of Gake et al., both in our own code, with the film's dielectric constants from perturbation theory in r²SCAN, at Γ in one to three of its cells. A carrier that is trapped away from the defect gets a point charge of its own, even in a neutral cell. Where such a neutral has one pair and no spin, the defect's point charge is shifted by the dipole of the ions' moves. With a distant carrier the correction is rough, and can be off by more than the error stated below.", "known_error": "In our tests, mostly on vacancies, H and main-group guests in oxides and nitrides, a site's thermodynamic level in HSE06 moved by 0.05 eV in VASP at the same structures (root mean square), by 0.2 in a cell four times as large, and by 0.2 with 60% more starts, which moved a mean of six sites by 0.1. Most hardly moved, and a few by 1 eV or more. Those starts moved HSE06's vertical levels by 0.4 eV, and formation energies in both HSE06 and r²SCAN by 0.2, apart from two sites in Si₃N₄. Where we compared them, HSE06's gaps of such cells lay from about 1.5 eV under measured ones (SiO₂ and AlN) to about 1 over (Nb₂O₅), so whether a level near an edge is in a real film's gap isn't settled.", "check_against_measurements": "We found no measured level of an identified defect in an amorphous nitride. In HSE06, eleven vertical levels in amorphous oxides were 0.9 eV from measured absorption, photoemission and detrapping energies (root mean square), which misses our bar of 0.6, though an absorption also has the attraction that these leave out. The error in a change was 1.2 eV, against 2.1 for predicting none. HSE06's thermodynamic levels in two silicate glasses failed against redox potentials in melts: under 80% of pairs were in order, and changes were worse than predicting none. A melt compensates each charge and these cells don't, and the errors follow the defect's charge, by about 1 eV for each unit.", "definitions": "A level is the Fermi level at which two relaxed charges are equal in energy, whatever barrier lies between them. A vertical level keeps the atoms of its first charge, and has no attraction between electron and hole. Each method's edges are its own highest filled and lowest empty levels of the same cell with nothing added. They can be tail states, and they and the film's own traps can lie on the miscoordinated atoms that a fast quench leaves. U is the level at which a charge gains an electron less that at which it loses one. It is given only at sites where every carrier is on or beside the defect, and the spin on the C changes in both steps with no bond between anions made or broken, so its mean needn't be the difference of the mean levels. A carrier counts as spread if under about half of it lies in a sphere of 15 atoms' volume. So small a cell can't hold a shallow, hydrogen-like state. A state with no unpaired electron is spin-restricted. Some vertical levels' final states were also tried with two unpaired electrons, of parallel or opposed spins, and the lowest that is on or beside the defect counts. Each method has its own state of each charge, which is the lowest that it found before any correction, except that one with a spread carrier has to be 0.7 eV lower to count, and one with a carrier trapped elsewhere 0.5 eV. Charges that weren't tried can be lower, as the film itself can trap further carriers. A bond is any contact within 0.45 Å of the covalent radii's sum that no third atom bridges at over 80°. But two cations, or two anions, that have two N or O neighbours in common count as bonded only if they share a filled orbital near the gap. Formation energies have the Fermi level at the method's own valence edge, and exchange atoms with graphite. They leave out what the glass itself gained, where undoing the defect shows a gain. If the C held all the change, its formal valence would be the charge. An atom's spin or share is that in its Voronoi cell. Where a state lists contacts between the film's cations, two that have an N or O neighbour in common appear only if they share a filled orbital near the gap. A real bond can be missing from that list.", "charges_tried": ["+3", "+2", "+1", "0", "−1", "−2", "−3"], "charges_left_out_as_too_large_for_the_cell": ["+4", "−4"], "site": "5 of 6", "place_angstrom": [6.12, 9.2, 10.53], "the_host_cells_atoms_by_number_of_bonds_in_r2scan": {"N": {"3": 62, "4": 2}, "Si": {"4": 46, "5": 2}}, "structure_before_relaxing_made_from_the_r2scan_host": {"lattice_angstrom": [[10.525, -0.231, 0.111], [-0.231, 10.888, -0.115], [0.111, -0.115, 10.634]], "positions_angstrom": {"N1": [6.14, 2.13, 5.63], "N2": [4.15, 8.65, 9.41], "N3": [0.0, 9.87, 6.11], "N4": [9.1, 1.1, 1.69], "N5": [2.66, 4.14, 2.03], "N6": [0.7, 3.73, 5.88], "N7": [0.6, 5.98, 2.21], "N8": [2.1, 9.37, 7.78], "N9": [10.3, 8.04, 4.06], "N10": [5.44, 8.87, 4.57], "N11": [0.12, 5.37, 7.87], "N12": [2.52, 6.54, 8.42], "N13": [10.25, 6.74, 10.46], "N14": [2.95, 8.1, 3.12], "N15": [2.86, 10.4, 5.28], "N16": [4.92, 2.4, 8.09], "N17": [0.61, 7.28, 6.35], "N18": [9.26, -0.08, 9.71], "N19": [9.66, 2.34, 9.97], "N20": [4.09, 3.38, 10.2], "N21": [3.01, 10.22, 1.38], "N22": [3.93, 6.18, 0.25], "N23": [1.98, 7.76, 0.43], "N24": [7.97, 9.68, 3.12], "N25": [8.22, 8.2, 5.68], "N26": [0.35, 0.19, 3.72], "N27": [6.12, 10.61, 1.55], "N28": [1.26, 1.12, 6.49], "N29": [5.15, 4.62, 6.05], "N30": [10.47, 2.83, 3.38], "N31": [7.03, 5.16, 3.85], "N32": [1.1, 1.26, 0.99], "N33": [8.49, 5.02, 9.68], "N34": [3.44, 2.35, 5.84], "N35": [2.41, 1.85, 3.49], "N36": [1.78, 5.57, 4.56], "N37": [8.13, 8.81, 0.47], "N38": [6.83, 9.54, 8.66], "N39": [6.42, 5.4, 0.99], "N40": [5.69, 7.95, 1.97], "N41": [5.95, 7.3, 7.39], "N42": [8.55, 3.98, 1.61], "N43": [3.24, 7.78, 5.89], "N44": [8.38, 3.35, 5.62], "N45": [6.32, 7.19, 10.03], "N46": [8.67, 6.76, 2.26], "N47": [4.72, 10.14, 7.23], "N48": [7.15, 2.58, 10.06], "N49": [4.84, 0.74, 3.73], "N50": [4.03, 1.66, 1.36], "N51": [7.44, 1.88, 3.26], "N52": [3.21, 0.65, 9.47], "N53": [7.64, 5.71, 6.67], "N54": [7.04, 10.66, 5.75], "N55": [5.97, 4.81, 8.76], "N56": [2.23, 3.36, 8.13], "N57": [9.67, 5.49, 4.77], "N58": [7.55, 1.21, 7.78], "N59": [4.93, 3.42, 3.47], "N60": [4.44, 6.27, 3.86], "N61": [1.66, 4.91, 10.36], "N62": [8.75, 7.65, 8.43], "N63": [0.15, 9.09, 1.59], "N64": [9.34, 1.27, 5.51], "Si65": [6.0, 5.54, 7.22], "Si66": [1.6, 10.38, 6.49], "Si67": [8.34, 9.19, 9.41], "Si68": [9.95, 9.41, 3.14], "Si69": [3.11, 4.68, 0.42], "Si70": [2.07, 8.8, 1.75], "Si71": [3.39, 1.04, 4.69], "Si72": [2.76, 0.76, 0.57], "Si73": [5.68, 3.25, 9.38], "Si74": [6.94, 5.61, 9.91], "Si75": [6.44, 10.62, 7.35], "Si76": [1.4, 4.75, 3.05], "Si77": [4.68, 0.23, 2.08], "Si78": [8.56, 3.54, 10.53], "Si79": [7.62, 5.35, 2.2], "Si80": [7.73, 0.42, 2.46], "Si81": [8.31, 1.43, 9.26], "Si82": [0.03, 0.45, 5.46], "Si83": [3.52, 10.02, 8.53], "Si84": [10.05, 1.04, 0.24], "Si85": [0.92, 6.4, 0.55], "Si86": [4.72, 7.88, 3.34], "Si87": [3.43, 2.38, 8.95], "Si88": [5.4, 6.75, 0.8], "Si89": [5.9, 2.08, 3.99], "Si90": [7.67, 7.37, 7.05], "Si91": [4.92, 2.91, 6.47], "Si92": [7.75, 1.63, 6.09], "Si93": [7.14, 9.31, 4.81], "Si94": [3.21, 7.25, 9.87], "Si95": [9.61, 6.15, 8.97], "Si96": [9.91, 2.84, 5.18], "Si97": [3.59, 2.8, 2.58], "Si98": [9.41, 7.81, 1.01], "Si99": [4.15, 9.3, 5.74], "Si100": [8.1, 4.95, 5.23], "Si101": [0.47, 5.53, 5.91], "Si102": [5.34, 4.91, 4.3], "Si103": [8.87, 2.61, 2.54], "Si104": [2.08, 7.7, 7.17], "Si105": [0.91, 1.52, 2.78], "Si106": [9.96, 6.51, 3.39], "Si107": [2.89, 6.87, 4.43], "Si108": [6.92, 9.07, 1.65], "Si109": [1.61, 4.97, 8.63], "Si110": [10.02, 8.13, 5.72], "Si111": [5.72, 8.21, 8.82], "Si112": [1.89, 2.71, 6.55], "C113": [6.12, 9.2, 10.53]}}, "gap_in_hse06_ev": 4.1, "gap_in_r2scan_ev": 3.12, "levels": [{"charges": "+3/+2", "above_valence_edge_in_hse06_ev": 1.42, "below_conduction_edge_in_hse06_ev": 2.68, "notes_on_hse06": ["Here a carrier lies mainly on the film's atoms beyond the defect's first neighbours at charge +3, in a trap that the film has anyway or that the defect made."]}, {"charges": "+2/+1", "above_valence_edge_in_hse06_ev": -0.14, "below_conduction_edge_in_hse06_ev": 4.24, "above_valence_edge_in_r2scan_ev": -0.83, "notes_on_hse06": ["Here it lies below the valence edge, so charge +2 is at best metastable."]}, {"charges": "+1/0", "above_valence_edge_in_hse06_ev": 1.25, "below_conduction_edge_in_hse06_ev": 2.86, "above_valence_edge_in_r2scan_ev": 0.64}, {"charges": "0/−1", "above_valence_edge_in_hse06_ev": 2.99, "below_conduction_edge_in_hse06_ev": 1.12, "above_valence_edge_in_r2scan_ev": 2.35}, {"charges": "−1/−2", "above_valence_edge_in_hse06_ev": 2.09, "below_conduction_edge_in_hse06_ev": 2.02, "above_valence_edge_in_r2scan_ev": 1.48}, {"charges": "−2/−3", "above_valence_edge_in_hse06_ev": 3.3, "below_conduction_edge_in_hse06_ev": 0.8, "above_valence_edge_in_r2scan_ev": 2.6, "notes_on_hse06": ["Here a carrier lies mainly on the film's atoms beyond the defect's first neighbours at charge −3, in a trap that the film has anyway or that the defect made."]}, {"charges": "+3/+1", "above_valence_edge_in_hse06_ev": 0.64, "below_conduction_edge_in_hse06_ev": 3.46, "notes_on_hse06": ["Here a carrier lies mainly on the film's atoms beyond the defect's first neighbours at charge +3, in a trap that the film has anyway or that the defect made."]}, {"charges": "0/−2", "above_valence_edge_in_hse06_ev": 2.54, "below_conduction_edge_in_hse06_ev": 1.57, "above_valence_edge_in_r2scan_ev": 1.92}], "vertical_levels": [{"from_charge": "+1", "to_charge": "0", "above_valence_edge_in_hse06_ev": 2.12, "below_conduction_edge_in_hse06_ev": 1.98}, {"from_charge": "0", "to_charge": "+1", "above_valence_edge_in_hse06_ev": 0.41, "below_conduction_edge_in_hse06_ev": 3.7}, {"from_charge": "−1", "to_charge": "−2", "above_valence_edge_in_hse06_ev": 3.02, "below_conduction_edge_in_hse06_ev": 1.09}, {"from_charge": "−2", "to_charge": "−1", "above_valence_edge_in_hse06_ev": 1.16, "below_conduction_edge_in_hse06_ev": 2.94}], "u_by_charge_in_hse06_ev": {"+1": 1.39, "0": 1.74, "−1": -0.9}, "states_in_hse06": [{"charge": "+3", "unpaired_electrons": 1, "carriers": "some trapped elsewhere in the film", "lowest_of_the_charges_tried_at_fermi_levels": "below 0.64 eV", "correction_included_in_hse06_ev": 1.49, "bonds_of_the_added_C": "N at 1.27, Si at 1.93 Å", "new_bonds_between_anions": ["N54–N64 at 1.45 Å"], "atoms_with_most_spin": [{"atom": "C113", "spin": 0.74}], "trapped_pairs": [{"what": "two holes, in a new bond", "mainly_on": [{"atom": "N54", "from_the_added_atom_angstrom": 4.9, "bonds": "N at 1.45, Si at 1.69, Si at 1.75 Å"}, {"atom": "N64", "from_the_added_atom_angstrom": 5.4, "bonds": "N at 1.45, Si at 1.70, Si at 1.71 Å"}]}], "other_minima": [{"uncorrected_energy_over_this_in_hse06_ev": 1.17, "unpaired_electrons": 3}, {"uncorrected_energy_over_this_in_hse06_ev": 1.17, "unpaired_electrons": 1}, {"uncorrected_energy_over_this_in_hse06_ev": 1.33, "unpaired_electrons": 1}], "unpaired_electrons_tried_in_either_method": [1, 3], "starts": {"HSE06": 5, "r²SCAN": 29}, "largest_force_ev_per_angstrom": 0.015, "relaxed_positions_of_atoms_that_moved_over_0.15_angstrom": {"N4": [9.05, 0.79, 1.65], "N5": [2.76, 4.32, 2.04], "N6": [0.88, 3.85, 5.73], "N13": [10.38, 7.0, 10.3], "N14": [3.12, 8.15, 3.1], "N18": [10.09, -0.92, 9.95], "N19": [9.28, 1.91, 10.01], "N20": [3.96, 3.46, 10.16], "N24": [7.99, 9.42, 3.14], "N25": [8.26, 7.96, 5.61], "N26": [0.2, 0.21, 3.81], "N27": [6.04, 10.92, 1.16], "N28": [1.02, 1.19, 6.4], "N30": [10.23, 2.56, 3.38], "N31": [7.0, 4.84, 3.92], "N33": [8.62, 4.99, 9.78], "N36": [1.85, 5.81, 4.54], "N37": [8.31, 8.71, 0.55], "N40": [5.89, 7.93, 1.99], "N42": [8.48, 3.76, 1.64], "N44": [8.63, 3.2, 5.69], "N46": [8.41, 6.6, 2.48], "N48": [6.93, 2.84, 10.14], "N50": [3.93, 1.77, 1.33], "N51": [7.37, 1.56, 3.23], "N53": [7.58, 5.56, 6.66], "N54": [7.33, 10.42, 5.86], "N57": [9.72, 5.24, 4.72], "N58": [7.39, 1.19, 7.9], "N62": [8.72, 7.5, 8.39], "N63": [0.41, 9.26, 1.65], "N64": [8.57, 0.53, 5.71], "Si67": [8.38, 8.93, 9.44], "Si70": [2.22, 8.86, 1.75], "Si73": [5.51, 3.42, 9.38], "Si76": [1.76, 5.26, 2.97], "Si77": [4.57, 0.36, 2.03], "Si79": [7.52, 5.09, 2.26], "Si80": [7.73, 0.08, 2.4], "Si81": [7.65, 1.44, 9.53], "Si82": [-0.27, 0.43, 5.51], "Si84": [10.04, 0.73, 0.21], "Si85": [0.9, 6.55, 0.48], "Si86": [4.87, 7.89, 3.33], "Si90": [7.69, 7.22, 7.02], "Si92": [7.73, 1.89, 6.3], "Si93": [7.21, 9.1, 4.81], "Si96": [10.1, 3.39, 4.85], "Si98": [10.07, 8.72, 0.32], "Si100": [8.07, 4.79, 5.28], "Si103": [8.75, 2.31, 2.5], "Si107": [3.04, 7.01, 4.49], "Si108": [7.63, 8.05, 1.94], "C113": [6.41, 11.21, 10.62]}}, {"charge": "+2", "unpaired_electrons": 0, "carriers": "on or beside the defect", "formation_energy_in_r2scan_ev": 2.7, "correction_included_in_hse06_ev": 0.93, "bonds_of_the_added_C": "N at 1.34, N at 1.36, Si at 1.85 Å", "other_minima": [{"uncorrected_energy_over_this_in_hse06_ev": -0.31, "unpaired_electrons": 0, "carriers": "some trapped elsewhere in the film"}, {"uncorrected_energy_over_this_in_hse06_ev": -0.28, "unpaired_electrons": 2, "carriers": "some trapped elsewhere in the film"}, {"uncorrected_energy_over_this_in_hse06_ev": 0.14, "unpaired_electrons": 0}, {"uncorrected_energy_over_this_in_hse06_ev": 0.38, "unpaired_electrons": 2, "carriers": "some trapped elsewhere in the film"}], "unpaired_electrons_tried_in_either_method": [0, 2], "starts": {"HSE06": 5, "r²SCAN": 40}, "largest_force_ev_per_angstrom": 0.026, "relaxed_positions_of_atoms_that_moved_over_0.15_angstrom": {"N4": [9.08, 0.91, 1.64], "N7": [0.44, 6.06, 2.13], "N13": [10.38, 7.07, 10.28], "N18": [10.07, -0.82, 9.95], "N19": [9.47, 2.12, 9.99], "N20": [3.81, 3.45, 10.13], "N21": [3.1, 10.32, 1.3], "N27": [6.04, 11.24, 1.1], "N31": [6.98, 4.96, 3.89], "N33": [8.7, 5.04, 9.82], "N37": [8.27, 8.8, 0.53], "N46": [8.37, 6.7, 2.42], "N48": [6.48, 2.22, 10.31], "N50": [3.9, 1.83, 1.31], "N51": [7.44, 1.66, 3.26], "N55": [6.15, 4.68, 8.83], "N61": [1.47, 5.0, 10.36], "N63": [0.42, 9.31, 1.6], "Si67": [8.36, 9.02, 9.42], "Si69": [2.94, 4.74, 0.42], "Si70": [2.24, 8.89, 1.74], "Si73": [5.37, 3.32, 9.44], "Si74": [7.06, 5.51, 10.01], "Si76": [1.37, 4.94, 3.02], "Si77": [4.63, 0.44, 1.98], "Si78": [9.2, 3.68, 10.66], "Si79": [7.52, 5.17, 2.27], "Si80": [7.69, 0.2, 2.33], "Si81": [7.89, 1.56, 9.44], "Si84": [10.09, 0.78, 0.24], "Si85": [0.84, 6.59, 0.52], "Si87": [3.26, 2.37, 8.88], "Si98": [10.03, 8.78, 0.31], "Si103": [8.84, 2.4, 2.55], "Si106": [9.81, 6.54, 3.35], "Si108": [7.56, 8.15, 1.93], "C113": [6.57, 11.92, 10.72]}}, {"charge": "+1", "unpaired_electrons": 1, "carriers": "on or beside the defect", "lowest_of_the_charges_tried_at_fermi_levels": "above 0.64 eV and below 1.25 eV", "formation_energy_in_r2scan_ev": 1.86, "correction_included_in_hse06_ev": 0.28, "bonds_of_the_added_C": "N at 1.27, Si at 1.93 Å", "atoms_with_most_spin": [{"atom": "C113", "spin": 0.74}], "unpaired_electrons_tried_in_either_method": [1], "starts": {"HSE06": 1, "r²SCAN": 38}, "largest_force_ev_per_angstrom": 0.015, "relaxed_positions_of_atoms_that_moved_over_0.15_angstrom": {"N4": [9.11, 0.87, 1.68], "N7": [0.46, 6.03, 2.15], "N13": [10.36, 7.01, 10.31], "N18": [10.09, -0.88, 9.96], "N19": [9.28, 1.96, 10.01], "N20": [3.96, 3.47, 10.16], "N24": [7.97, 9.52, 3.14], "N27": [6.08, 10.98, 1.16], "N30": [10.36, 2.72, 3.38], "N31": [6.97, 4.96, 3.88], "N33": [8.6, 5.02, 9.78], "N37": [8.28, 8.76, 0.56], "N40": [5.86, 7.95, 2.0], "N42": [8.49, 3.82, 1.64], "N46": [8.39, 6.69, 2.46], "N48": [6.93, 2.87, 10.13], "N50": [3.95, 1.77, 1.32], "N51": [7.43, 1.64, 3.25], "N58": [7.4, 1.17, 7.89], "N63": [0.41, 9.29, 1.62], "Si67": [8.37, 8.97, 9.44], "Si70": [2.21, 8.86, 1.75], "Si73": [5.51, 3.46, 9.38], "Si76": [1.4, 4.91, 3.01], "Si77": [4.59, 0.36, 2.02], "Si79": [7.52, 5.16, 2.25], "Si80": [7.77, 0.17, 2.41], "Si81": [7.67, 1.48, 9.49], "Si84": [10.05, 0.77, 0.21], "Si85": [0.85, 6.54, 0.53], "Si98": [10.04, 8.73, 0.32], "Si103": [8.83, 2.41, 2.53], "Si108": [7.59, 8.13, 1.96], "C113": [6.45, 11.26, 10.61]}}, {"charge": "0", "unpaired_electrons": 0, "carriers": "on or beside the defect", "lowest_of_the_charges_tried_at_fermi_levels": "above 1.25 eV and below 2.54 eV", "formation_energy_in_r2scan_ev": 2.51, "bonds_of_the_added_C": "N at 1.33, Si at 1.88 Å", "other_minima": [{"uncorrected_energy_over_this_in_hse06_ev": 0.66, "unpaired_electrons": 2}], "unpaired_electrons_tried_in_either_method": [0, 2], "starts": {"HSE06": 2, "r²SCAN": 30}, "largest_force_ev_per_angstrom": 0.026, "relaxed_positions_of_atoms_that_moved_over_0.15_angstrom": {"N4": [9.1, 0.86, 1.67], "N7": [0.47, 6.03, 2.15], "N13": [10.36, 7.0, 10.31], "N18": [10.1, -0.89, 9.96], "N19": [9.3, 1.96, 9.99], "N20": [3.96, 3.47, 10.16], "N24": [7.98, 9.52, 3.13], "N27": [6.05, 10.96, 1.14], "N30": [10.35, 2.7, 3.39], "N31": [6.98, 4.95, 3.88], "N37": [8.28, 8.75, 0.55], "N40": [5.86, 7.94, 2.01], "N42": [8.49, 3.82, 1.63], "N46": [8.39, 6.68, 2.46], "N48": [6.94, 2.85, 10.14], "N50": [3.93, 1.77, 1.32], "N51": [7.43, 1.64, 3.24], "N58": [7.42, 1.17, 7.91], "N63": [0.4, 9.28, 1.63], "Si67": [8.37, 8.99, 9.44], "Si70": [2.21, 8.87, 1.75], "Si73": [5.53, 3.42, 9.38], "Si76": [1.41, 4.92, 3.01], "Si77": [4.63, 0.35, 1.97], "Si79": [7.53, 5.15, 2.24], "Si80": [7.71, 0.17, 2.34], "Si81": [7.63, 1.38, 9.56], "Si84": [10.04, 0.78, 0.2], "Si98": [10.04, 8.73, 0.32], "Si103": [8.82, 2.4, 2.51], "Si108": [7.59, 8.13, 1.96], "C113": [6.24, 11.23, 10.5]}}, {"charge": "−1", "unpaired_electrons": 1, "carriers": "on or beside the defect", "formation_energy_in_r2scan_ev": 4.86, "correction_included_in_hse06_ev": 0.13, "bonds_of_the_added_C": "N at 1.47, Si at 1.97, Si at 2.01 Å", "atoms_with_most_spin": [{"atom": "C113", "spin": 0.74}], "other_minima": [{"uncorrected_energy_over_this_in_hse06_ev": 0.13, "unpaired_electrons": 1}], "unpaired_electrons_tried_in_either_method": [1, 3], "starts": {"HSE06": 2, "r²SCAN": 27}, "largest_force_ev_per_angstrom": 0.009, "relaxed_positions_of_atoms_that_moved_over_0.15_angstrom": {"N4": [9.1, 0.92, 1.73], "N18": [9.97, -0.58, 9.72], "N19": [9.22, 1.97, 10.04], "N24": [8.18, 9.75, 3.38], "N27": [6.08, 10.65, 1.79], "N40": [5.52, 8.15, 1.72], "N48": [6.85, 2.7, 10.15], "Si67": [8.7, 9.05, 9.41], "Si73": [5.51, 3.39, 9.37], "Si78": [8.41, 3.42, 10.53], "Si80": [7.78, 0.24, 2.64], "Si81": [7.66, 1.3, 9.5], "Si84": [10.01, 0.77, 0.2], "Si86": [4.74, 8.0, 3.22], "Si108": [6.48, 9.32, 0.77], "C113": [6.67, 10.38, 9.83]}}, {"charge": "−2", "unpaired_electrons": 0, "carriers": "on or beside the defect", "lowest_of_the_charges_tried_at_fermi_levels": "above 2.54 eV and below 3.30 eV", "formation_energy_in_r2scan_ev": 6.34, "correction_included_in_hse06_ev": 0.69, "bonds_of_the_added_C": "N at 1.56, Si at 1.90, Si at 1.93 Å", "unpaired_electrons_tried_in_either_method": [0, 2], "starts": {"HSE06": 1, "r²SCAN": 25}, "largest_force_ev_per_angstrom": 0.03, "relaxed_positions_of_atoms_that_moved_over_0.15_angstrom": {"N4": [9.11, 0.91, 1.76], "N18": [10.01, -0.62, 9.74], "N19": [9.19, 1.94, 10.06], "N24": [8.18, 9.75, 3.41], "N27": [6.08, 10.68, 1.8], "N38": [7.02, 9.49, 8.65], "N40": [5.51, 8.19, 1.69], "N48": [6.82, 2.69, 10.18], "N60": [4.51, 6.35, 3.75], "Si67": [8.66, 9.07, 9.4], "Si73": [5.5, 3.37, 9.38], "Si78": [8.39, 3.38, 10.52], "Si80": [7.78, 0.24, 2.65], "Si81": [7.58, 1.23, 9.55], "Si84": [9.99, 0.75, 0.2], "Si86": [4.75, 8.01, 3.2], "Si108": [6.47, 9.41, 0.7], "C113": [6.51, 10.42, 9.8]}}, {"charge": "−3", "unpaired_electrons": 1, "carriers": "some trapped elsewhere in the film", "lowest_of_the_charges_tried_at_fermi_levels": "above 3.30 eV", "formation_energy_in_r2scan_ev": 8.94, "correction_included_in_hse06_ev": 1.54, "bonds_of_the_added_C": "N at 1.56, Si at 1.90, Si at 1.93 Å", "atoms_with_most_spin": [{"atom": "Si76", "spin": 0.58, "from_the_added_atom_angstrom": 8.2, "bonds": "N at 1.74, N at 1.75, N at 1.77 Å"}], "other_minima": [{"uncorrected_energy_over_this_in_hse06_ev": 0.27, "unpaired_electrons": 1}], "unpaired_electrons_tried_in_either_method": [1], "starts": {"HSE06": 3, "r²SCAN": 29}, "largest_force_ev_per_angstrom": 0.029, "relaxed_positions_of_atoms_that_moved_over_0.15_angstrom": {"N4": [8.97, 0.82, 1.67], "N5": [2.82, 4.27, 2.04], "N7": [0.72, 6.07, 2.25], "N18": [10.01, -0.65, 9.71], "N19": [9.19, 1.92, 10.03], "N24": [8.16, 9.71, 3.4], "N27": [6.01, 10.63, 1.78], "N30": [10.19, 2.51, 3.4], "N36": [1.92, 5.72, 4.64], "N38": [7.02, 9.48, 8.64], "N40": [5.53, 8.16, 1.68], "N42": [8.44, 3.8, 1.6], "N48": [6.82, 2.67, 10.17], "N51": [7.4, 1.71, 3.33], "N58": [7.4, 1.21, 7.87], "N60": [4.55, 6.38, 3.78], "N62": [8.8, 7.48, 8.43], "N64": [9.36, 1.24, 5.72], "Si67": [8.67, 9.04, 9.39], "Si73": [5.5, 3.35, 9.35], "Si76": [1.58, 4.85, 3.13], "Si78": [8.39, 3.36, 10.53], "Si80": [7.72, 0.17, 2.63], "Si81": [7.57, 1.22, 9.55], "Si84": [9.95, 0.72, 0.19], "Si86": [4.78, 8.02, 3.2], "Si103": [8.75, 2.37, 2.49], "Si107": [3.01, 6.98, 4.43], "Si108": [6.46, 9.38, 0.68], "C113": [6.52, 10.4, 9.79]}}]}